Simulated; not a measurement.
{"formula": "CuAg2Au2Zn", "space_group": "Pmc2_1", "property": "Bader charges", "method": {"name": "r²SCAN, with Bader's analysis of the density", "program": "our DFT code", "known_error": "In our tests on over 100 crystals, our DFT code's and VASP's mean charges of an element differed by 0.01 e in the median, and by about 0.3 e at most, in perchlorates, where our DFT code's match a calculation with all the electrons."}, "notes": ["Sites are numbered by element in the order of the structure's list, and are given only where an element's atoms differ by 0.05 e or more.", "A Bader charge is not an oxidation state: in a salt it's usually smaller, and in an alloy it also counts how the atoms share the space.", "Our own script averages the atoms' charges, and gives any maximum of the density on a bond between two like atoms of a non-metal or metalloid to those atoms.", "Electrons between the atoms, as in an electride, count as an atom's unless the density has a maximum there.", "The values leave out spin–orbit coupling."], "structure": {"cell": {"a": 3.927, "b": 8.563, "c": 5.659}, "sites": [["Cu", "2a", 0, -0.0012, 0], ["Ag", "2a", 0, 0.323, 0.4843], ["Ag", "2b", 0.5, 0.4989, 0.7344], ["Au", "2a", 0, 0.3143, 0.9826], ["Au", "2b", 0.5, 0.1362, 0.2515], ["Zn", "2b", 0.5, 0.1665, 0.7464]], "relaxed_in": "r²SCAN", "starting_structure": "a calculated one from the Alexandria database"}, "values": {"mean_charges_e": {"Cu": 0.23, "Ag": 0.08, "Au": -0.47, "Zn": 0.54}, "charges_of_unlike_sites_e": {"Au1": -0.43, "Au2": -0.51}, "mean_basin_volumes_Å3": {"Cu": 12.1, "Ag": 16.1, "Au": 19.4, "Zn": 11.9}}, "ground_state": {"method": "r²SCAN", "program": "our DFT code", "energy_above_hull_meV_per_atom": 20, "magnetic_order": "none"}, "run_times": {"this_property": ["Our DFT code, r²SCAN single point with Bader charges (12 atoms, 432 k-points): 79 s on 4 vCPUs (AMD EPYC)."]}}